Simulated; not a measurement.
{"formula": "C10H12N2O10Zn2", "space_group": "P2_1/c", "property": "band gap", "method": {"name": "HSE06, without phonons or spin–orbit coupling, but for the values that name the coupling", "program": "dft", "known_error": "In our tests on crystals other than halides to which it gave 4 to 6 eV, HSE06 missed 14 measured band gaps by 0.4 eV on average, nearly always too narrow, and 28 edges of absorption by as much, either way."}, "notes": ["HSE06's band edges were sought on its k-mesh, at points where the ground state's bands lie at or near their edges, and where its own levels pointed to a narrower gap. So a place that symmetry doesn't fix is usually taken from those bands, and is only rough.", "Coordinates of k are in the reciprocal axes of the conventional cell."], "caution": "The crystal's structure or ground state is in some doubt; see the notes after the results.", "structure": {"cell": {"a": 6.764, "b": 13.719, "c": 9.846, "beta": 131.08}, "sites": [["N", "4e", 0.1075, 0.0682, 0.4594], ["H", "4e", 0.0219, 0.5336, 0.6025], ["H", "4e", 0.2202, 0.0859, 0.8986], ["H", "4e", 0.2699, 0.6215, 0.2316], ["H", "4e", 0.4636, 0.4982, 0.1583], ["H", "4e", 0.3355, 0.7071, 0.4845], ["H", "4e", 0.4515, 0.2109, 0.7994], ["Zn", "4e", 0.284, 0.1852, 0.4129], ["C", "4e", 0.0659, 0.1014, 0.9034], ["C", "4e", 0.1489, 0.5668, 0.1281], ["C", "4e", 0.1381, 0.6616, 0.7633], ["C", "4e", 0.1992, 0.1552, 0.0788], ["C", "4e", 0.2565, 0.4988, 0.088], ["O", "4e", 0.078, 0.7463, 0.7774], ["O", "4e", 0.2001, 0.1159, 0.1946], ["O", "4e", 0.3101, 0.2357, 0.1032], ["O", "4e", 0.3575, 0.6225, 0.8819], ["O", "4e", 0.4819, 0.1921, 0.9084]], "relaxed_in": "r²SCAN+rVV10", "starting_structure": "a measured one from the Crystallography Open Database"}, "values": {"band_gap_eV": 4.45, "gap_type": "indirect, but nearly direct", "valence_top_at": "Γ", "conduction_bottom_at": "near k = (0.04, 0, −0.46)", "least_direct_gap_eV": 4.47, "least_direct_gap_at": "Γ", "band_gap_with_spin_orbit_eV": 4.44}, "ground_state": {"method": "r²SCAN+rVV10", "program": "dft", "energy_above_hull_meV_per_atom": 145, "band_gap_eV": 2.99, "magnetic_order": "none"}, "notes_on_the_results": {"notes": ["The gap with spin–orbit coupling is HSE06's, less the 0.01 eV that the coupling takes from the gap in r²SCAN on this structure.", "The remaining notes are on the crystal's structure and ground state.", "Its volume ends 6% smaller than in the measured structure from which it began."]}, "run_times": {"this_property": ["HSE06 single point with band energies (72 atoms, 18 k-points, bands at 7 k-points): 39 s on 32 vCPUs (AMD EPYC).", "r²SCAN single point, 2 runs (72 atoms): 9 s (18 k-points) and 15 s (60 k-points) on 16 vCPUs (AMD EPYC).", "r²SCAN single point with band energies, 3 runs (72 atoms, 18 k-points): from 13 s (bands at 18 k-points) to 27 s (bands at 47 k-points) on 16 vCPUs (AMD EPYC), summing to 56 s.", "r²SCAN+SOC single point with band energies (72 atoms, 18 k-points, with a search for the band edges over many further k-points): 38 s on 16 vCPUs (AMD EPYC).", "Together these used 52 vCPU-minutes.", "Of these, the runs added for a study of the band edges with spin–orbit coupling (methods run: r²SCAN, r²SCAN+SOC) used 31 vCPU-minutes.", "A calculation may also rest on runs that weren't added for it."]}}